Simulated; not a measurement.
{"formula": "Ca4PBr5", "space_group": "C2/m", "property": "spin–orbit splittings at the band edges", "method": {"name": "r²SCAN with spin–orbit coupling", "program": "dft", "known_error": "In our tests on 11 semiconductors with no atom heavier than tellurium, r²SCAN's split-off energies were typically 5% under the measured ones (in Carrier and Wei, arXiv:cond-mat/0403409), while its gaps are usually too narrow, and its spin splittings have had only one test against measurement (Sakano et al., arXiv:1205.3005)."}, "notes": ["The bands, and so the gap, were made self-consistent with spin–orbit coupling, with no atom moved.", "The crystal has an inversion, which with time reversal keeps every level twofold, so no band's spins are split.", "Coordinates of k are in the reciprocal axes of the conventional cell.", "The remaining notes are on the crystal's structure and ground state.", "The gap of a halide in r²SCAN+rVV10 is typically 25 to 35% too narrow, by our tests."], "structure": {"cell": {"a": 18.087, "b": 4.183, "c": 8.185, "beta": 105.25}, "sites": [["Ca", "4i", 0.1613, 0, 0.1012], ["Ca", "4i", 0.4975, 0, 0.7637], ["P", "2a", 0, 0, 0], ["Br", "2c", 0, 0, 0.5], ["Br", "4i", 0.3309, 0, 0.1521], ["Br", "4i", 0.3304, 0, 0.655]], "relaxed_in": "r²SCAN+rVV10", "starting_structure": "a calculated one from the Alexandria database"}, "values": {"r²SCAN_gap_without_the_coupling_eV": 2.35, "r²SCAN_gap_with_the_coupling_eV": 2.35, "valence_top_at": "Γ", "conduction_bottom_at": "zone-boundary point k = (1, 0, 0)", "valence_spin_splitting_meV": 0, "valence_spin_splitting_coefficient_α_eV_Å": 0, "conduction_spin_splitting_meV": 0, "conduction_spin_splitting_coefficient_α_eV_Å": 0}, "ground_state": {"method": "r²SCAN+rVV10", "program": "dft", "energy_above_hull_meV_per_atom": 3, "magnetic_order": "none"}, "notes_on_the_results": {"notes": ["Without the coupling, neither edge is a threefold level that lies clear of the other bands, so no split-off energy is given."]}, "run_times": {"this_property": ["r²SCAN single point, 2 runs (10 atoms): 12 s (36 k-points) and 16 s (135 k-points) on 4 vCPUs (Intel Xeon).", "r²SCAN single point with band energies (10 atoms, 36 k-points, bands at 86 k-points): 4 s on 16 vCPUs (AMD EPYC).", "r²SCAN single point with band energies (10 atoms, 36 k-points, bands at 25 k-points): 13 s on 4 vCPUs (Intel Xeon).", "r²SCAN+SOC single point with band energies (10 atoms, 36 k-points, with a search for the band edges over many further k-points): 8 s on 16 vCPUs (AMD EPYC).", "Together these used 5.9 vCPU-minutes."]}}